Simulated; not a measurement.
{"formula": "Ni3Cu", "space_group": "P4/mmm", "property": "surface energy and work function", "of": {"face": "(0 0 1)", "terminations": ["Cu, with Ni at 1.80 Å beneath it as cut", "Ni, with Ni at 1.70 Å and Ni at 3.40 Å beneath it as cut"]}, "method": {"name": "r²SCAN on a slab", "program": "dft", "known_error": "In our r²SCAN tests on four faces of Fe and Ni, work functions were 0.25 to 1.0 eV too low, and Fe's mean surface energy matched measurement; other magnets' are untested."}, "notes": ["The slab was started in the crystal's magnetic order, and no other was tried at the face.", "The surface stress is rough: in our test on one face of a metal, it went from 0.8 to 1.9 N/m with the mesh and the thickness.", "The moments are sizes, for each element's outermost atoms, however deep those lie. Each is within a sphere whose radius is about 0.4 of its atom's shortest bond, so a change in that bond at the face changes the value by that alone.", "The cut breaks 65.3 Ni–Cu (2.51 Å) bonds per nm², for the two new faces together.", "The slab's two sides differ, so its energy and stress are their means, and any pair of numbers is in the order of the terminations.", "The slab is bare and stoichiometric. A learned potential (PET-OMat) chose its cut and starting positions, from which r²SCAN relaxed it, with its middle held. A reconstruction may have been missed, and no other thickness was tried.", "The remaining notes are on the crystal's structure and ground state.", "r²SCAN can give a metal moments that are too large, or that the real one lacks, and can choose the wrong order."], "caution": "The crystal's structure or ground state is in some doubt; see the notes after the results.", "structure": {"cell": {"a": 2.475, "c": 7.004}, "sites": [["Ni", "1a", 0, 0, 0], ["Ni", "2h", 0.5, 0.5, 0.2427], ["Cu", "1b", 0, 0, 0.5]], "relaxed_in": "r²SCAN", "starting_structure": "a calculated one from the Alexandria database", "slab": {"atoms": 8, "thickness_A": 14.0, "surface_cell": {"a": 2.47, "b": 2.47, "gamma": 90.0}}}, "values": {"mean_surface_energy_J_per_m2": 2.08, "work_function_eV": [4.63, 4.93], "mean_tensile_surface_stress_averaged_over_directions_N_per_m": 2.0, "outer_atoms_move_out_from_slab_middle_A": [{"Cu": -0.05}, {"Ni": -0.03}], "moment_within_spheres_of_topmost_atoms_μB": [{"Ni": 0.63}, {"Ni": 0.85}], "their_moment_within_spheres_in_the_crystal_μB": [{"Ni": 0.68}, {"Ni": 0.68}]}, "ground_state": {"method": "r²SCAN", "program": "dft", "energy_above_hull_meV_per_atom": 32, "magnetic_order": "antiferromagnetic", "kind_of_order_is_decided_in_this_method": false}, "notes_on_the_results": {"notes": ["The remaining notes are on the crystal's structure and ground state.", "Another structure of this formula, one from Alexandria in space group R-3m, lies 6 meV per atom below the crystal.", "The magnetic order is undecided, since the lowest states are too close to rank with confidence."]}, "run_times": {"this_property": ["The learned potential PET-OMat, first guess at the structure, which DFT may not use (8 atoms): 9 s on 4 vCPUs (AMD EPYC).", "The learned potential PET-OMat, screening and relaxations of candidate slabs, 3 runs (at most 96 atoms): from 21 s (1 face) to 73 s (14 faces) on 16 vCPUs, summing to 2.1 min.", "r²SCAN relaxation in a fixed cell, 5 runs (spin-polarised, cell with vacuum): from 19 s (8 atoms, 225 k-points, 4 steps) to 7.0 min (40 atoms, 45 k-points, 5 steps) on 16 vCPUs (AMD EPYC), summing to 14 min.", "r²SCAN single point, 7 runs (spin-polarised): from 23 s (8 atoms, 2,420 k-points) to 5.7 min (40 atoms, 88 k-points, cell with vacuum) on 16 vCPUs (AMD EPYC), summing to 21 min.", "r²SCAN single point (8 atoms, 484 k-points, spin-polarised, cell with vacuum): 43 s on 4 vCPUs (AMD EPYC).", "Together these used 10 vCPU-hours.", "These runs were for 5 cuts of its faces together."]}}